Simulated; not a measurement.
{"material": "amorphous Zn₀.₆Dy₀.₄O₀.₈₇N₀.₂₂ on Ge", "family": "amorphous insulators on silicon, germanium and other cubic channels", "design": {"channel": "Ge", "host": "Zn", "guest": "Dy", "share": 0.4, "nitrogen": 0.2}, "what": "one periodic stack of amorphous Zn₀.₆Dy₀.₄O₀.₈₇N₀.₂₂ and Ge(001), with two interfaces", "formula": "Dy28Zn42Ge88N18O73", "method": "A stack is periodic, with two abrupt interfaces on Ge(001), and has no native oxide, interlayer, hydrogen or fixed charge. The insulator has just enough extra anions to take the electrons of the faces' cut bonds. The insulator was melted and quenched between the faces by the learned potential PET-MAD, with every mass set to 25 u, under restraints that keep the channel whole, its back bonds free of anions, the anions apart and the film unpolarised. Then r²SCAN relaxed it for up to about eight steps at one k-point, with the channel's inner planes held, and lined up the two sides by the potentials at their atoms. The insulator's edges are medians over 6 cells of the glass alone, which PET-MAD quenched and r²SCAN relaxed. They are from PBE0 with 1/ε∞ of exact exchange, in one snapshot of PET-MAD's zero-point and 300 K vibrations. The channel's edges are HSE06's at r²SCAN's lattice, with the valence edge raised as spin–orbit coupling raises r²SCAN's. The code is our DFT code, but for the channel's lattice and spin–orbit shift and the glass's ε∞, which are VASP's.", "check_against_measurements": {"summary": "This method failed its check, against internal photoemission from one group on 12 channels and photoemission from seven groups on silicon. Between channels, a change in the insulator's conduction edge over the channel's valence edge was 0.68 eV off (root mean square), where 0.5 was allowed and predicting no change gives 0.70. A change of insulator was 0.69 eV off for electrons, against 0.64, and 0.87 for holes, against 0.92. Without silica, both were about twice as far off as predicting no change. Against internal photoemission, the conduction edges of insulators other than silica lay 0.5 eV too low on silicon, on average, and 0.5 eV too high on germanium. Barriers for holes were 0.7 eV too high on average, and Al₂O₃'s and HfO₂'s on silicon 0.9 to 2.3 eV too high. Nine of the alloy channels weren't compared, SiGe among them. The channel's gap, which the barrier for electrons subtracts, is unchecked, as are the density, the permittivity and the bonds.", "properties": {}}, "known_limit": "Where our DFT code holds a lanthanide's 4f shell in the core, it uses pslibrary's PAW files with an added f projector. That projector was set by agreement with VASP, so a repeat in VASP isn't wholly independent.", "caveats": ["The potential feels no long-range field, and it sets where the ions near the interface end up, and so the interface's dipole. Melting eight pairs again in r²SCAN moved their mean barriers by up to 0.7 eV, and the standard errors leave that out.", "A stack has a gap if r²SCAN gives it over 0.3 eV at its one k-point. The others are averaged in, and the mean is unsound if they are the majority.", "The learned potential treated Dy as Y. DFT has Dy with its 4f shell in the core, so the edges leave out any 4f levels.", "By our own rule, a cell is partly crystallised if its cations' strongest Bragg peak is over half a perfect crystal's. Glassy ones have 0.15 to 0.4 of it, and some lie between.", "The hybrid's gaps of these glasses can miss those of real films by about 2 eV either way. Silica's is 9.9 eV against a measured 8.9 (Afanas'ev and Stesmans, 2000)."], "this_stack": {"electron_barrier_ev": 1.125, "hole_barrier_ev": 1.392, "r2scan_gap_at_one_k_point_ev": 0.026}, "mean_of_all_stacks": {"electron_barrier_ev": 0.892, "hole_barrier_ev": 1.624, "percent_with_a_gap": 80.0}, "partly_crystallised": false, "strongest_bragg_peak_of_the_cations": 0.192, "mean_atom_of_the_channel_faces": {"bonds_to_insulator_anions": 1.938, "bonds_to_insulator_cations": 0.125, "bonds_along_the_face": 0.0, "share_with_under_four_bonds": 0.0}, "largest_force_left_ev_angstrom": 0.295, "quench_ps": 13.8, "structure_from_learned_potential": {"lattice_angstrom": [[11.361, 0.0, 0.0], [0.0, 11.361, 0.0], [0.0, 0.0, 34.399]], "sites_fractional": [["Ge", 0.9676, 0.9822, 0.4147], ["Ge", 0.2658, 0.26, 0.4172], ["Ge", 0.0231, 0.5171, 0.4153], ["Ge", 0.2211, 0.7422, 0.417], ["Ge", 0.538, 0.0189, 0.417], ["Ge", 0.7463, 0.2337, 0.4172], ["Ge", 0.4655, 0.4776, 0.416], ["Ge", 0.758, 0.7662, 0.4077], ["Ge", 0.1339, 0.3743, 0.3733], ["Ge", 0.3799, 0.1228, 0.3762], ["Ge", 0.116, 0.8772, 0.3726], ["Ge", 0.3686, 0.63, 0.3747], ["Ge", 0.6261, 0.3776, 0.3767], ["Ge", 0.8771, 0.1289, 0.3714], ["Ge", 0.6241, 0.8822, 0.3683], ["Ge", 0.8777, 0.6199, 0.3729], ["Ge", 0.0042, 0.2543, 0.3316], ["Ge", 0.2508, 0.0011, 0.3331], ["Ge", 0.9987, 0.7481, 0.3307], ["Ge", 0.2512, 0.5033, 0.331], ["Ge", 0.5025, 0.2496, 0.333], ["Ge", 0.7529, 0.0047, 0.3293], ["Ge", 0.4968, 0.7497, 0.3316], ["Ge", 0.7479, 0.4988, 0.3323], ["Ge", 0.125, 0.125, 0.289], ["Ge", 0.375, 0.375, 0.289], ["Ge", 0.125, 0.625, 0.289], ["Ge", 0.375, 0.875, 0.289], ["Ge", 0.625, 0.125, 0.289], ["Ge", 0.875, 0.375, 0.289], ["Ge", 0.625, 0.625, 0.289], ["Ge", 0.875, 0.875, 0.289], ["Ge", 0.0, 0.0, 0.2477], ["Ge", 0.25, 0.25, 0.2477], ["Ge", 0.0, 0.5, 0.2477], ["Ge", 0.25, 0.75, 0.2477], ["Ge", 0.5, 0.0, 0.2477], ["Ge", 0.75, 0.25, 0.2477], ["Ge", 0.5, 0.5, 0.2477], ["Ge", 0.75, 0.75, 0.2477], ["Ge", 0.125, 0.375, 0.2064], ["Ge", 0.375, 0.125, 0.2064], ["Ge", 0.125, 0.875, 0.2064], ["Ge", 0.375, 0.625, 0.2064], ["Ge", 0.625, 0.375, 0.2064], ["Ge", 0.875, 0.125, 0.2064], ["Ge", 0.625, 0.875, 0.2064], ["Ge", 0.875, 0.625, 0.2064], ["Ge", 0.0, 0.25, 0.1651], ["Ge", 0.25, 0.0, 0.1651], ["Ge", 0.0, 0.75, 0.1651], ["Ge", 0.25, 0.5, 0.1651], ["Ge", 0.5, 0.25, 0.1651], ["Ge", 0.75, 0.0, 0.1651], ["Ge", 0.5, 0.75, 0.1651], ["Ge", 0.75, 0.5, 0.1651], ["Ge", 0.125, 0.125, 0.1238], ["Ge", 0.375, 0.375, 0.1238], ["Ge", 0.125, 0.625, 0.1238], ["Ge", 0.375, 0.875, 0.1238], ["Ge", 0.625, 0.125, 0.1238], ["Ge", 0.875, 0.375, 0.1238], ["Ge", 0.625, 0.625, 0.1238], ["Ge", 0.875, 0.875, 0.1238], ["Ge", 0.0046, 0.9993, 0.0825], ["Ge", 0.2609, 0.2418, 0.0806], ["Ge", 0.0081, 0.4965, 0.0814], ["Ge", 0.2517, 0.7478, 0.0807], ["Ge", 0.5009, 0.0002, 0.0802], ["Ge", 0.7566, 0.2468, 0.0809], ["Ge", 0.5051, 0.4943, 0.0818], ["Ge", 0.751, 0.7487, 0.0836], ["Ge", 0.1443, 0.374, 0.0401], ["Ge", 0.3828, 0.1184, 0.0335], ["Ge", 0.1199, 0.8702, 0.0404], ["Ge", 0.3864, 0.6254, 0.0412], ["Ge", 0.6301, 0.3671, 0.0393], ["Ge", 0.8915, 0.1286, 0.0395], ["Ge", 0.6273, 0.8711, 0.0419], ["Ge", 0.8837, 0.631, 0.044], ["Ge", 0.0503, 0.2313, 0.9959], ["Ge", 0.238, 0.9899, 0.9956], ["Ge", 0.9686, 0.7764, 0.9973], ["Ge", 0.285, 0.4872, 0.998], ["Ge", 0.5009, 0.2637, 0.9901], ["Ge", 0.7653, 0.9897, 0.0052], ["Ge", 0.5316, 0.7236, 0.9986], ["Ge", 0.7497, 0.5145, 0.0055], ["Zn", 0.4706, 0.4878, 0.7114], ["O", 0.2188, 0.5554, 0.9569], ["N", 0.7413, 0.5241, 0.5193], ["Dy", 0.3766, 0.8805, 0.6856], ["Zn", 0.2978, 0.3692, 0.5598], ["Zn", 0.4536, 0.7034, 0.7735], ["O", 0.4615, 0.0552, 0.6906], ["Dy", 0.4413, 0.2105, 0.8549], ["O", 0.7259, 0.3914, 0.6093], ["O", 0.5275, 0.9363, 0.4599], ["O", 0.3205, 0.2492, 0.6738], ["Zn", 0.6279, 0.7409, 0.7038], ["O", 0.0176, 0.7016, 0.9558], ["Dy", 0.622, 0.4165, 0.558], ["O", 0.2662, 0.9733, 0.6351], ["O", 0.2046, 0.794, 0.7032], ["O", 0.8802, 0.2171, 0.8033], ["O", 0.8826, 0.7897, 0.5069], ["Dy", 0.5513, 0.614, 0.8584], ["Zn", 0.825, 0.0954, 0.7585], ["O", 0.438, 0.7888, 0.633], ["N", 0.0199, 0.0249, 0.4616], ["O", 0.2011, 0.0268, 0.7111], ["Dy", 0.8943, 0.1186, 0.8607], ["Dy", 0.1735, 0.1869, 0.9104], ["O", 0.9441, 0.9601, 0.742], ["O", 0.476, 0.7474, 0.9512], ["Dy", 0.0136, 0.5104, 0.9454], ["N", 0.8701, 0.8922, 0.9794], ["O", 0.1215, 0.1907, 0.5105], ["Zn", 0.2237, 0.6391, 0.688], ["Zn", 0.0809, 0.3594, 0.5137], ["O", 0.0702, 0.246, 0.8601], ["Dy", 0.3344, 0.1739, 0.7308], ["O", 0.2768, 0.074, 0.8674], ["O", 0.3129, 0.775, 0.7931], ["N", 0.1741, 0.5046, 0.8227], ["O", 0.5626, 0.6038, 0.5949], ["Zn", 0.984, 0.3146, 0.7627], ["O", 0.1295, 0.2282, 0.7523], ["O", 0.6817, 0.8654, 0.6665], ["O", 0.3214, 0.2653, 0.8121], ["Dy", 0.4156, 0.842, 0.5025], ["Dy", 0.6136, 0.8076, 0.5958], ["N", 0.3669, 0.3691, 0.4378], ["O", 0.6869, 0.7271, 0.4507], ["O", 0.0655, 0.2727, 0.6484], ["O", 0.6783, 0.0902, 0.9792], ["Zn", 0.7011, 0.4871, 0.6542], ["Dy", 0.7269, 0.8886, 0.4946], ["Dy", 0.0443, 0.1324, 0.6949], ["Zn", 0.1393, 0.5773, 0.4861], ["O", 0.0919, 0.9346, 0.5504], ["O", 0.9618, 0.1488, 0.5852], ["Zn", 0.0432, 0.4164, 0.8529], ["Dy", 0.2299, 0.3985, 0.6488], ["N", 0.563, 0.038, 0.6051], ["N", 0.5947, 0.215, 0.5389], ["Zn", 0.4684, 0.4169, 0.9212], ["O", 0.3283, 0.3212, 0.8957], ["O", 0.719, 0.7117, 0.8869], ["Zn", 0.4077, 0.5937, 0.5694], ["O", 0.8025, 0.2655, 0.4654], ["O", 0.2633, 0.9006, 0.9556], ["O", 0.3537, 0.5446, 0.6731], ["Zn", 0.6306, 0.1853, 0.4881], ["Zn", 0.7964, 0.3494, 0.7177], ["O", 0.8546, 0.423, 0.672], ["Dy", 0.9259, 0.1522, 0.5181], ["O", 0.2281, 0.7994, 0.871], ["O", 0.4948, 0.5518, 0.4609], ["O", 0.4808, 0.7846, 0.7275], ["O", 0.8125, 0.7821, 0.5915], ["Zn", 0.2768, 0.4174, 0.7845], ["Zn", 0.2023, 0.6838, 0.8255], ["O", 0.5434, 0.2531, 0.9402], ["Zn", 0.652, 0.0514, 0.7971], ["O", 0.1555, 0.1194, 0.9764], ["O", 0.271, 0.5089, 0.5975], ["Zn", 0.2789, 0.4567, 0.8655], ["Dy", 0.6645, 0.8994, 0.8731], ["O", 0.8845, 0.2058, 0.7212], ["Dy", 0.1678, 0.8947, 0.7601], ["O", 0.4424, 0.4457, 0.5398], ["Zn", 0.3629, 0.4451, 0.4892], ["O", 0.7875, 0.9557, 0.8292], ["Zn", 0.8413, 0.4191, 0.4915], ["N", 0.2689, 0.2258, 0.5865], ["O", 0.0686, 0.6692, 0.5296], ["Dy", 0.8762, 0.6483, 0.5497], ["Zn", 0.7842, 0.4115, 0.9054], ["O", 0.7691, 0.7651, 0.743], ["O", 0.0651, 0.7391, 0.7894], ["N", 0.6073, 0.5718, 0.6901], ["O", 0.8445, 0.8863, 0.4283], ["Zn", 0.0254, 0.5767, 0.7856], ["O", 0.6923, 0.3858, 0.7596], ["Zn", 0.5975, 0.0079, 0.6585], ["Dy", 0.3819, 0.1222, 0.6302], ["Zn", 0.4773, 0.0964, 0.5472], ["N", 0.2106, 0.4591, 0.517], ["N", 0.9304, 0.476, 0.7558], ["O", 0.5911, 0.8172, 0.5323], ["Zn", 0.4869, 0.6259, 0.6471], ["Zn", 0.5247, 0.3933, 0.7813], ["O", 0.3986, 0.3919, 0.9771], ["O", 0.9774, 0.9791, 0.6559], ["Zn", 0.7293, 0.289, 0.8066], ["Dy", 0.2999, 0.7248, 0.9274], ["Zn", 0.1264, 0.8926, 0.6611], ["Dy", 0.7435, 0.581, 0.7638], ["O", 0.0534, 0.3085, 0.9507], ["Zn", 0.1448, 0.5636, 0.5655], ["O", 0.2984, 0.0239, 0.7838], ["Dy", 0.2528, 0.8535, 0.5841], ["O", 0.0339, 0.0339, 0.9018], ["O", 0.3867, 0.5679, 0.8894], ["O", 0.0598, 0.9791, 0.8178], ["N", 0.935, 0.495, 0.8865], ["O", 0.9851, 0.5301, 0.594], ["O", 0.5395, 0.0371, 0.8403], ["N", 0.8045, 0.016, 0.5394], ["O", 0.6237, 0.4883, 0.9043], ["O", 0.9836, 0.4498, 0.4599], ["N", 0.6509, 0.6244, 0.9862], ["O", 0.8294, 0.6637, 0.8134], ["Dy", 0.9128, 0.3539, 0.6102], ["Zn", 0.6459, 0.5935, 0.4818], ["Zn", 0.8532, 0.6221, 0.8652], ["Zn", 0.1132, 0.1893, 0.6003], ["O", 0.5588, 0.588, 0.7947], ["Zn", 0.0158, 0.6453, 0.6351], ["O", 0.2529, 0.8133, 0.462], ["Zn", 0.674, 0.6356, 0.9332], ["O", 0.8311, 0.4672, 0.9639], ["Zn", 0.1422, 0.1397, 0.457], ["Dy", 0.0617, 0.8408, 0.4968], ["O", 0.7774, 0.0167, 0.9058], ["Zn", 0.6865, 0.0876, 0.5701], ["Dy", 0.3719, 0.9188, 0.8349], ["Zn", 0.961, 0.5314, 0.7027], ["O", 0.1082, 0.5283, 0.6735], ["Zn", 0.9183, 0.9642, 0.9336], ["Zn", 0.1263, 0.9329, 0.8684], ["O", 0.9267, 0.6868, 0.6804], ["O", 0.3359, 0.7263, 0.5463], ["N", 0.6376, 0.1308, 0.4361], ["Zn", 0.237, 0.1087, 0.5409], ["N", 0.1107, 0.6392, 0.4355], ["O", 0.5042, 0.7969, 0.8571], ["N", 0.3531, 0.9893, 0.541], ["O", 0.5807, 0.322, 0.8292], ["Dy", 0.9334, 0.9421, 0.5882], ["Dy", 0.8915, 0.8392, 0.7914], ["O", 0.7868, 0.2493, 0.892], ["Dy", 0.8609, 0.8541, 0.6917], ["O", 0.1013, 0.7813, 0.6172], ["Zn", 0.7037, 0.1651, 0.931], ["Dy", 0.1676, 0.1495, 0.8113], ["N", 0.3953, 0.3844, 0.7466], ["O", 0.9279, 0.341, 0.5368]]}, "structure_after_r2scan": {"lattice_angstrom": [[11.361, 0.0, 0.0], [0.0, 11.361, 0.0], [0.0, 0.0, 34.399]], "sites_fractional": [["Ge", 0.9644, 0.9865, 0.4144], ["Ge", 0.2621, 0.258, 0.4178], ["Ge", 0.018, 0.5091, 0.4155], ["Ge", 0.2108, 0.7396, 0.4172], ["Ge", 0.5304, 0.0149, 0.4166], ["Ge", 0.7335, 0.2281, 0.419], ["Ge", 0.4583, 0.4787, 0.4169], ["Ge", 0.76, 0.7643, 0.4073], ["Ge", 0.1317, 0.3721, 0.3727], ["Ge", 0.3777, 0.125, 0.375], ["Ge", 0.1139, 0.8803, 0.3723], ["Ge", 0.3651, 0.6314, 0.3746], ["Ge", 0.6206, 0.3762, 0.3773], ["Ge", 0.8704, 0.1315, 0.3714], ["Ge", 0.6231, 0.8802, 0.3684], ["Ge", 0.8764, 0.6161, 0.3723], ["Ge", 0.0022, 0.2529, 0.3312], ["Ge", 0.2507, 0.0007, 0.3324], ["Ge", 0.9981, 0.7476, 0.3312], ["Ge", 0.2492, 0.5025, 0.3314], ["Ge", 0.5014, 0.249, 0.3328], ["Ge", 0.7506, 0.0038, 0.3296], ["Ge", 0.4961, 0.7487, 0.3313], ["Ge", 0.7456, 0.496, 0.3321], ["Ge", 0.125, 0.125, 0.289], ["Ge", 0.375, 0.375, 0.289], ["Ge", 0.125, 0.625, 0.289], ["Ge", 0.375, 0.875, 0.289], ["Ge", 0.625, 0.125, 0.289], ["Ge", 0.875, 0.375, 0.289], ["Ge", 0.625, 0.625, 0.289], ["Ge", 0.875, 0.875, 0.289], ["Ge", 0.0, 0.0, 0.2477], ["Ge", 0.25, 0.25, 0.2477], ["Ge", 0.0, 0.5, 0.2477], ["Ge", 0.25, 0.75, 0.2477], ["Ge", 0.5, 0.0, 0.2477], ["Ge", 0.75, 0.25, 0.2477], ["Ge", 0.5, 0.5, 0.2477], ["Ge", 0.75, 0.75, 0.2477], ["Ge", 0.125, 0.375, 0.2064], ["Ge", 0.375, 0.125, 0.2064], ["Ge", 0.125, 0.875, 0.2064], ["Ge", 0.375, 0.625, 0.2064], ["Ge", 0.625, 0.375, 0.2064], ["Ge", 0.875, 0.125, 0.2064], ["Ge", 0.625, 0.875, 0.2064], ["Ge", 0.875, 0.625, 0.2064], ["Ge", 0.0, 0.25, 0.1651], ["Ge", 0.25, 0.0, 0.1651], ["Ge", 0.0, 0.75, 0.1651], ["Ge", 0.25, 0.5, 0.1651], ["Ge", 0.5, 0.25, 0.1651], ["Ge", 0.75, 0.0, 0.1651], ["Ge", 0.5, 0.75, 0.1651], ["Ge", 0.75, 0.5, 0.1651], ["Ge", 0.125, 0.125, 0.1238], ["Ge", 0.375, 0.375, 0.1238], ["Ge", 0.125, 0.625, 0.1238], ["Ge", 0.375, 0.875, 0.1238], ["Ge", 0.625, 0.125, 0.1238], ["Ge", 0.875, 0.375, 0.1238], ["Ge", 0.625, 0.625, 0.1238], ["Ge", 0.875, 0.875, 0.1238], ["Ge", 0.0056, 0.9979, 0.0825], ["Ge", 0.2591, 0.2421, 0.0805], ["Ge", 0.0077, 0.4954, 0.0821], ["Ge", 0.2506, 0.748, 0.0808], ["Ge", 0.4983, 0.0006, 0.0811], ["Ge", 0.7558, 0.247, 0.0814], ["Ge", 0.5032, 0.4958, 0.0819], ["Ge", 0.7498, 0.7478, 0.0848], ["Ge", 0.1415, 0.3749, 0.0396], ["Ge", 0.3768, 0.1145, 0.0334], ["Ge", 0.1156, 0.8647, 0.0394], ["Ge", 0.3833, 0.6256, 0.0403], ["Ge", 0.6264, 0.3665, 0.0402], ["Ge", 0.8909, 0.1281, 0.0403], ["Ge", 0.6237, 0.8688, 0.0439], ["Ge", 0.8777, 0.6251, 0.0457], ["Ge", 0.0493, 0.2285, 0.9961], ["Ge", 0.2348, 0.9829, 0.9946], ["Ge", 0.956, 0.7692, 0.999], ["Ge", 0.2779, 0.4908, 0.9965], ["Ge", 0.4903, 0.2664, 0.9931], ["Ge", 0.76, 0.99, 0.0087], ["Ge", 0.5351, 0.7215, 0.9991], ["Ge", 0.7474, 0.5088, 0.0056], ["Zn", 0.4504, 0.4801, 0.7126], ["O", 0.2129, 0.5583, 0.9555], ["N", 0.7301, 0.5322, 0.5202], ["Dy", 0.3541, 0.8768, 0.6876], ["Zn", 0.2708, 0.3745, 0.5594], ["Zn", 0.423, 0.6852, 0.7714], ["O", 0.4341, 0.056, 0.6916], ["Dy", 0.413, 0.1848, 0.8497], ["O", 0.698, 0.3892, 0.6096], ["O", 0.5063, 0.9261, 0.4576], ["O", 0.2567, 0.2285, 0.6771], ["Zn", 0.6043, 0.743, 0.705], ["O", 0.9932, 0.6908, 0.9574], ["Dy", 0.6017, 0.4317, 0.5587], ["O", 0.2489, 0.9678, 0.6338], ["O", 0.1856, 0.7803, 0.7022], ["O", 0.8653, 0.1997, 0.8031], ["O", 0.8598, 0.8173, 0.5113], ["Dy", 0.5333, 0.6013, 0.8577], ["Zn", 0.8136, 0.0793, 0.7582], ["O", 0.4277, 0.7864, 0.6373], ["N", 0.0111, 0.0316, 0.4618], ["O", 0.1714, 0.0084, 0.7094], ["Dy", 0.8709, 0.0983, 0.8612], ["Dy", 0.1538, 0.171, 0.9098], ["O", 0.9269, 0.9356, 0.7458], ["O", 0.4881, 0.7492, 0.9508], ["Dy", 0.0045, 0.5046, 0.9438], ["N", 0.8565, 0.8855, 0.9828], ["O", 0.1165, 0.2025, 0.5097], ["Zn", 0.2132, 0.6274, 0.6866], ["Zn", 0.0619, 0.3687, 0.5056], ["O", 0.0483, 0.2313, 0.8609], ["Dy", 0.3001, 0.1641, 0.735], ["O", 0.2464, 0.0538, 0.865], ["O", 0.283, 0.7521, 0.7924], ["N", 0.1637, 0.4843, 0.8261], ["O", 0.5418, 0.6057, 0.5943], ["Zn", 0.9601, 0.3027, 0.7637], ["O", 0.1032, 0.2119, 0.7521], ["O", 0.6612, 0.8673, 0.6682], ["O", 0.297, 0.2305, 0.8046], ["Dy", 0.3955, 0.8419, 0.5032], ["Dy", 0.5901, 0.8105, 0.597], ["N", 0.3595, 0.3707, 0.4382], ["O", 0.6855, 0.7269, 0.45], ["O", 0.034, 0.2814, 0.6436], ["O", 0.6702, 0.0875, 0.9828], ["Zn", 0.6791, 0.4821, 0.6563], ["Dy", 0.6966, 0.8925, 0.4911], ["Dy", 0.0361, 0.1431, 0.6914], ["Zn", 0.1392, 0.599, 0.4877], ["O", 0.0666, 0.946, 0.5492], ["O", 0.9384, 0.1344, 0.5849], ["Zn", 0.0271, 0.4026, 0.8523], ["Dy", 0.2051, 0.3933, 0.6473], ["N", 0.5432, 0.0388, 0.6071], ["N", 0.5672, 0.2203, 0.5391], ["Zn", 0.4608, 0.3977, 0.9199], ["O", 0.3161, 0.2954, 0.8936], ["O", 0.6926, 0.7024, 0.8834], ["Zn", 0.3809, 0.5944, 0.5714], ["O", 0.7874, 0.2664, 0.4665], ["O", 0.2672, 0.8977, 0.9541], ["O", 0.3393, 0.5298, 0.6712], ["Zn", 0.6516, 0.1668, 0.4943], ["Zn", 0.782, 0.3361, 0.716], ["O", 0.8335, 0.4179, 0.6703], ["Dy", 0.9258, 0.1487, 0.5206], ["O", 0.2003, 0.7849, 0.8704], ["O", 0.4833, 0.5558, 0.4614], ["O", 0.459, 0.785, 0.73], ["O", 0.7875, 0.7962, 0.5921], ["Zn", 0.2601, 0.4031, 0.7866], ["Zn", 0.172, 0.6614, 0.8252], ["O", 0.5353, 0.2496, 0.944], ["Zn", 0.6353, 0.0272, 0.7978], ["O", 0.1481, 0.1121, 0.9767], ["O", 0.2423, 0.5138, 0.5974], ["Zn", 0.2658, 0.4407, 0.8686], ["Dy", 0.627, 0.8882, 0.8775], ["O", 0.8692, 0.1908, 0.7198], ["Dy", 0.1306, 0.8745, 0.7577], ["O", 0.4209, 0.4453, 0.5411], ["Zn", 0.348, 0.4462, 0.4898], ["O", 0.7502, 0.935, 0.8323], ["Zn", 0.8245, 0.4185, 0.4932], ["N", 0.2479, 0.2338, 0.5893], ["O", 0.0476, 0.6812, 0.5289], ["Dy", 0.8557, 0.6639, 0.5498], ["Zn", 0.7752, 0.3979, 0.9047], ["O", 0.7435, 0.7566, 0.7438], ["O", 0.0342, 0.7248, 0.7925], ["N", 0.5881, 0.5685, 0.6934], ["O", 0.8534, 0.8775, 0.4282], ["Zn", 0.9716, 0.5745, 0.7838], ["O", 0.6676, 0.366, 0.7568], ["Zn", 0.5754, 0.0086, 0.6614], ["Dy", 0.3553, 0.1215, 0.6333], ["Zn", 0.4553, 0.0964, 0.547], ["N", 0.1922, 0.4666, 0.5162], ["N", 0.902, 0.4603, 0.7527], ["O", 0.5726, 0.8214, 0.532], ["Zn", 0.4731, 0.622, 0.6485], ["Zn", 0.5027, 0.362, 0.7783], ["O", 0.3899, 0.3904, 0.9776], ["O", 0.9559, 0.9807, 0.6588], ["Zn", 0.7059, 0.259, 0.8009], ["Dy", 0.3162, 0.7248, 0.9209], ["Zn", 0.1092, 0.8977, 0.6639], ["Dy", 0.7082, 0.5658, 0.7597], ["O", 0.0486, 0.3029, 0.9507], ["Zn", 0.1147, 0.5602, 0.5641], ["O", 0.2546, 0.9991, 0.7833], ["Dy", 0.2229, 0.8599, 0.5815], ["O", 0.0093, 0.0232, 0.9045], ["O", 0.3807, 0.5437, 0.8923], ["O", 0.0138, 0.9685, 0.8231], ["N", 0.9201, 0.4866, 0.8859], ["O", 0.9568, 0.5411, 0.5925], ["O", 0.5065, 0.0074, 0.838], ["N", 0.7502, 0.0536, 0.5285], ["O", 0.6153, 0.4771, 0.9024], ["O", 0.9671, 0.4397, 0.4584], ["N", 0.6509, 0.6197, 0.9859], ["O", 0.8046, 0.6384, 0.8108], ["Dy", 0.8876, 0.3627, 0.6078], ["Zn", 0.6348, 0.5965, 0.4814], ["Zn", 0.8282, 0.6059, 0.8638], ["Zn", 0.0885, 0.1903, 0.5984], ["O", 0.5366, 0.5816, 0.7943], ["Zn", 0.9967, 0.6492, 0.6356], ["O", 0.2348, 0.8059, 0.4636], ["Zn", 0.6531, 0.6247, 0.9318], ["O", 0.8283, 0.4537, 0.9655], ["Zn", 0.1358, 0.1431, 0.4575], ["Dy", 0.0386, 0.8511, 0.4959], ["O", 0.7497, 0.0005, 0.9076], ["Zn", 0.66, 0.091, 0.5725], ["Dy", 0.3365, 0.8966, 0.8335], ["Zn", 0.9414, 0.5246, 0.7011], ["O", 0.0873, 0.5282, 0.6707], ["Zn", 0.892, 0.9503, 0.9346], ["Zn", 0.097, 0.9176, 0.8704], ["O", 0.904, 0.6832, 0.6807], ["O", 0.315, 0.7299, 0.5475], ["N", 0.6367, 0.115, 0.4383], ["Zn", 0.2278, 0.1234, 0.5421], ["N", 0.1056, 0.631, 0.4342], ["O", 0.454, 0.7759, 0.8697], ["N", 0.3303, 0.9909, 0.5399], ["O", 0.5574, 0.2904, 0.8258], ["Dy", 0.9277, 0.9337, 0.5955], ["Dy", 0.8584, 0.8246, 0.7942], ["O", 0.7747, 0.2347, 0.894], ["Dy", 0.8386, 0.85, 0.694], ["O", 0.065, 0.7969, 0.6158], ["Zn", 0.6885, 0.156, 0.9332], ["Dy", 0.1299, 0.1292, 0.8112], ["N", 0.3698, 0.3734, 0.7455], ["O", 0.9162, 0.3366, 0.5367]]}, "definitions": "The barrier for holes is the channel's valence edge less the insulator's, and that for electrons is the insulator's conduction edge less the channel's. By our own rule, the glass's valence edge passes over one filled level for every 20 anions, which in oxides usually puts it 0.2 to 0.7 eV under the highest, and with nitrogen can put it further. Its conduction edge passes over up to as many empty levels that are spread over fewer than ten atoms.", "run_times": ["r²SCAN and HSE06 on the channel's crystal in our DFT code (8 atoms): 44 s on 16 vCPUs (Intel Xeon).", "melt, quench and vibrations of the glass with PET-MAD, 6 runs (115 atoms): 954 to 3,146 s each on 4 vCPUs (AMD EPYC, Intel Xeon).", "r²SCAN relaxation of the glass in our DFT code, 6 runs (115 atoms): 404 to 1,862 s each on 16 vCPUs (Intel Xeon).", "levels of the glass in our DFT code, once with HSE06 and twice with dielectric-dependent PBE0, 6 runs (115 atoms): 347 to 795 s each on 16 vCPUs (AMD EPYC, Intel Xeon).", "melt and quench of the insulator on the channel with PET-MAD, 10 runs (249 atoms): 669 to 1,585 s each on 16 vCPUs (AMD EPYC, Intel Xeon).", "r²SCAN relaxation of the stack in our DFT code, 10 runs (249 atoms): 342 to 769 s each on 16 vCPUs (AMD EPYC, Intel Xeon)."]}